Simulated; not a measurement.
{"formula": "Cs3P7", "space_group": "P4_1", "property": "effective masses", "method": {"name": "r²SCAN+rVV10 without spin–orbit coupling or phonons, as the bare bands' conductivity masses, averaged over each edge's carriers at 300 K", "program": "The DFT code and BoltzTraP2 26.3.1", "known_error": "We have no test on bands as narrow as its holes', whose masses depend strongly on the functional, and whose real carriers often hop as small polarons, while in our tests the electrons' masses of 12 semiconductors were 8% off HSE06's."}, "notes": ["A carrier's mass is the harmonic mean over directions.", "The distance to the next band is the least at one k-point, among the states within 0.1 eV of the edge.", "Coordinates of k are in the reciprocal axes of the conventional cell.", "The remaining notes are on the crystal's structure and ground state.", "The gap in r²SCAN+rVV10 is typically 20 to 30% too narrow, by our tests."], "values": {"electron_mass_mₑ": 1.5, "electron_masses_by_direction_mₑ": {"in the ab plane": 1.4, "along c": 1.6}, "electron_density_of_states_mass_mₑ": 1.8, "effective_density_of_conduction_states_at_300_K_per_cm3": 6.3e+19, "conduction_bottom_at": "X", "distance_to_the_next_conduction_band_eV": 0.0, "hole_mass_mₑ": 12, "hole_masses_by_direction_mₑ": {"in the ab plane": 11, "along c": 13}, "hole_density_of_states_mass_mₑ": 11, "effective_density_of_valence_states_at_300_K_per_cm3": 9.5e+20, "valence_top_at": "near k = (0.33, 0.4, 0)", "distance_to_the_next_valence_band_eV": 0.0}, "structure": {"cell": {"a": 9.015, "c": 16.658}, "sites": [["Cs", "4a", 0.0225, 0.1627, 0.006], ["Cs", "4a", 0.2579, 0.3832, 0.5], ["Cs", "4a", 0.2674, 0.5827, 0.9116], ["P", "4a", 0.0019, 0.3427, 0.7966], ["P", "4a", 0.0093, 0.7128, 0.1615], ["P", "4a", 0.0284, 0.3544, 0.1915], ["P", "4a", 0.0974, 0.4434, 0.3072], ["P", "4a", 0.1108, 0.5236, 0.1085], ["P", "4a", 0.2064, 0.3743, 0.7179], ["P", "4a", 0.2104, 0.6039, 0.6889]], "relaxed_in": "r²SCAN+rVV10", "starting_structure": "a calculated one from the Materials Project"}, "ground_state": {"method": "r²SCAN+rVV10", "program": "dft", "energy_above_hull_meV_per_atom": 0, "magnetic_order": "none"}, "run_times": {"this_property": ["r²SCAN+rVV10 single point with band energies, 6 runs (40 atoms, 8 k-points): from 8 s (bands at 1 k-point) to 4.3 min (bands at 320 k-points) on 16 vCPUs (AMD EPYC), summing to 14 min.", "BoltzTraP2, band interpolation and Boltzmann transport (40 atoms, 20 bands, 212 irreducible k-points): 4 s on 4 vCPUs (AMD EPYC).", "Together these used 3.6 vCPU-hours."]}}